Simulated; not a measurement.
{"series": "Al(CH3)2I*, on the clean faces of conductors", "what_changes": "the face", "about": "These values are gathered from the members' own records, and the series may have further members that aren't given here. A pair of members is compared in the methods that have both. The methods disagree on it if two put it in opposite orders, each by more than any stated margin, and it's otherwise too close to tell if one is within that margin. Signs are counted likewise. A percentage is null where the mean size is within the margin. Agreement between methods doesn't show that they're right.", "quantities": [{"quantity": "the energy of Al(CH3)2I(g) → Al(CH3)2I*, in eV", "methods_and_checks": ["Plane-wave PAW DFT. rev-vdW-DF2 made the structures and vibrations, from starts that learned potentials proposed, and r²SCAN+rVV10, optB88-vdW and RPBE are single points on those structures. optB88-vdW is close kin to rev-vdW-DF2, so their agreement shows little, and RPBE has no dispersion, so it binds large fragments too weakly. A star marks what is adsorbed. Each fragment is alone in its cell on a clean face, where a film that grows is crowded and rough. Energies are electronic, with no zero-point energy unless they say so. Against 9 binding energies of H, O and small molecules on Ru, Rh and Ir, derived from measurements, the mean absolute error was 0.33 eV (29% of the mean size) in rev-vdW-DF2, 0.49 (43%) in r²SCAN+rVV10, 0.33 (29%) in optB88-vdW and 0.29 (25%) in RPBE. In rev-vdW-DF2, all of them were too strong. RPBE's error is mostly that of NH₃ and two alkanes, which it binds too weakly or not at all. In rev-vdW-DF2, 7 differences between them of over 0.2 eV (0.61 on average) were 25% off, and 100% had the right sign. So rev-vdW-DF2 missed our pass mark (0.2 eV and 25%, with differences under 50% off and 85% right in sign). Trends between faces are barely tested. No measured case had a halogen, a precursor or a large ligand, or was on Mo or a compound. In all 26 whole reactions that were checked against tabulated enthalpies (of metal halides, carbonyls and RuO₄), all four methods put the way from the gaseous precursor to the film too far uphill, by a mean 1.6 to 1.9 eV a molecule (47% to 57% of the mean size). Their spread doesn't show this error, and how it's shared among the steps is unknown."], "members": [{"member": "Al₃Ta(110)", "note": "In DFT 1 of its 5 starts didn't stay whole, and the lowest of those became Al(CH3)I* + CH3*, so this minimum may be a high and short-lived one, whose energy is no guide to how strongly the face binds it.", "rev-vdW-DF2": -1.62, "r²SCAN+rVV10": -1.78, "optB88-vdW": -1.58, "RPBE": -0.67}, {"member": "Al₃Ti(110)", "note": "In DFT 4 of its 5 starts didn't stay whole, and the lowest of those became Al(CH3)I* + CH3*, so this minimum may be a high and short-lived one, whose energy is no guide to how strongly the face binds it.", "rev-vdW-DF2": -1.32, "r²SCAN+rVV10": -1.37, "optB88-vdW": -1.3, "RPBE": -0.38}, {"member": "Cu(111)", "rev-vdW-DF2": -1.64, "r²SCAN+rVV10": -2.05, "optB88-vdW": -1.67, "RPBE": -0.48}, {"member": "D0₂₃-ZrAl₃(110)", "note": "In DFT 3 of its 5 starts didn't stay whole, and the lowest of those became Al(CH3)* + CH3* + I*, so this minimum may be a high and short-lived one, whose energy is no guide to how strongly the face binds it.", "rev-vdW-DF2": -1.48, "r²SCAN+rVV10": -1.61, "optB88-vdW": -1.44, "RPBE": -0.55}, {"member": "Mo(111)", "note": "In DFT 1 of its 3 starts didn't stay whole, and the lowest of those became Al(CH3)2* + I*, so this minimum may be a high and short-lived one, whose energy is no guide to how strongly the face binds it.", "rev-vdW-DF2": -3.52, "r²SCAN+rVV10": -4.02, "optB88-vdW": -3.39, "RPBE": -2.29}, {"member": "Mo(321)", "note": "In DFT 4 of its 5 starts didn't stay whole, and the lowest of those became Al(CH3)2* + I*, so this minimum may be a high and short-lived one, whose energy is no guide to how strongly the face binds it.", "rev-vdW-DF2": -3.13, "r²SCAN+rVV10": -3.52, "optB88-vdW": -3.02, "RPBE": -1.72}, {"member": "η₂-CuAl(001)", "rev-vdW-DF2": -1.74, "r²SCAN+rVV10": -1.89, "optB88-vdW": -1.8, "RPBE": -0.77}], "agreement": {"margin": 0.05, "all methods but RPBE": {"on_each_member's_sign": {"agree": 7, "disagree": 0}, "on_each_pair's_order": {"agree": 19, "disagree": 1, "too_close_to_tell": 1}}, "all methods": {"on_each_member's_sign": {"agree": 7, "disagree": 0}, "on_each_pair's_order": {"agree": 18, "disagree": 3}}, "r²SCAN+rVV10 against rev-vdW-DF2": {"on_each_member's_sign": {"agree": 7, "disagree": 0}, "on_each_pair's_order": {"agree": 19, "disagree": 1, "too_close_to_tell": 1}, "mean_difference": -0.256, "mean_absolute_difference_as_percent_of_the_mean_size": 12.4, "mean_absolute_difference_in_changes_between_members_as_percent_of_their_mean_size": 21.5}, "optB88-vdW against rev-vdW-DF2": {"on_each_member's_sign": {"agree": 7, "disagree": 0}, "on_each_pair's_order": {"agree": 20, "disagree": 0, "too_close_to_tell": 1}, "mean_difference": 0.0357, "mean_absolute_difference_as_percent_of_the_mean_size": 3.0, "mean_absolute_difference_in_changes_between_members_as_percent_of_their_mean_size": 8.7}, "RPBE against rev-vdW-DF2": {"on_each_member's_sign": {"agree": 7, "disagree": 0}, "on_each_pair's_order": {"agree": 19, "disagree": 1, "too_close_to_tell": 1}, "mean_difference": 1.08, "mean_absolute_difference_as_percent_of_the_mean_size": 52.5, "mean_absolute_difference_in_changes_between_members_as_percent_of_their_mean_size": 22.3}}}]}